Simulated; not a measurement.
{"formula": "La2NiGa4Sn2", "space_group": "I4/mmm", "property": "Mössbauer parameters", "of": {"nucleus": "119Sn"}, "method": {"name": "r²SCAN", "program": "dft", "known_error": "In our tests its isomer shifts missed 27 measured ones by 0.12 mm/s on average, and its splittings were typically a quarter off, and too large for tin(II)."}, "notes": ["The parameters are for atoms at rest. Velocities are for the γ ray of 23.87 keV. The splitting has the sign of eQVzz, for the excited level's tabulated quadrupole moment Q of −132 mb (Stone, IAEA, INDC(NDS)-0833, 2021).", "The isomer shift is against CaSnO₃ or SnO₂, from the density at the nucleus by a straight line that is fitted to the measured shifts of 27 sites. How well it ranks similar crystals hasn't been tested.", "Spin–orbit coupling is left out, which can move the gradients at and beside Sn. In our tests it moved some heavy elements' by next to nothing, and Bi's in Bi₂Se₃ by over half.", "The remaining notes are on the crystal's structure and ground state.", "r²SCAN puts grey tin, the reference for Sn, about 0.1 eV per atom too far below white tin, the metal (against the real difference in Mehl et al., arXiv:2010.07168). So a metal's formation energy can be about 0.1 eV too high for each Sn atom, as our fit to measured intermetallics also finds, with a wide scatter. That changes its energy above the hull only where elemental Sn is a competing phase."], "structure": {"cell": {"a": 6.523, "c": 9.164}, "sites": [["La", "4d", 0, 0.5, 0.25], ["Ni", "2a", 0, 0, 0], ["Ga", "8h", 0.2715, 0.2715, 0], ["Sn", "4e", 0, 0, 0.2813]], "relaxed_in": "r²SCAN", "starting_structure": "a calculated one from the Alexandria database"}, "values": {"sites": {"Sn": {"isomer_shift_mm_per_s": 2.04, "quadrupole_splitting_mm_per_s": -0.3, "Vzz_1e21_V_per_m2": 3.57, "asymmetry": 0, "Vzz_axis": "along c (towards a neighbouring Ni)"}}}, "ground_state": {"method": "r²SCAN", "program": "dft", "energy_above_hull_meV_per_atom": 131, "magnetic_order": "none"}, "notes_on_the_results": {"notes": ["By Löwdin's projections, Sn's valence shell holds 1.30 s and 2.58 p electrons, of which the p orbital along the axis of Vzz holds 0.85 electrons, and the two across it 0.87 each on average. These counts move charge from anions to cations, so they compare only between sites with like neighbours, and to about 0.03 electron. In our tests an imbalance of under 0.2 electron followed the gradient poorly. In a few test crystals an s electron was worth about +3.6 mm/s of shift, and a p electron −0.4."]}, "run_times": {"this_property": ["r²SCAN single point with electric field gradients (9 atoms, 2,025 k-points): 24 s on 16 vCPUs (Intel Xeon).", "r²SCAN single point with electric field gradients (9 atoms, 10×10×10 k-mesh): 21 s on 4 vCPUs (AMD EPYC).", "r²SCAN single point (9 atoms, 8×8×8 k-mesh): 64 s on 4 vCPUs (Intel Xeon).", "Together these used 12 vCPU-minutes."]}}